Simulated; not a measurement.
{"formula": "MgB2O4", "space_group": "C2/c", "property": "relaxed structure and formation energy", "method": {"name": "r²SCAN", "program": "dft", "known_error": "On oxides and halides in our tests, it missed measured formation enthalpies by 0.07 eV per atom and volumes by 1% on average. Its competing phases and elements may have used any of our builds. Put on one zero, their energies agreed within 0.13 meV per atom in nine of ten, but about one magnetic run in fifty ended in another state."}, "notes": ["A learned potential took the relaxation's first steps, and DFT finished it. No distortion of lower symmetry was looked for, except any that an order of spins or orbitals brings, so the crystal may be unstable against one.", "The hull is built from a list of measured and predicted phases of these elements, in the same method. Most of those were relaxed by a learned potential and then loosely by DFT, which in a few left the potential's cell as it was.", "A label such as O1 counts that element's sites, in the structure's order.", "The formation energy is relative to hcp Mg, α-rhombohedral B and O₂ molecules.", "The gap in r²SCAN is typically 20 to 30% too narrow, by our tests."], "values": {"formation_energy_eV_per_atom": -2.727, "energy_above_hull_meV_per_atom": 34, "cohesive_energy_eV_per_atom": 6.36, "band_gap_eV": 7.64, "gap_is_direct": false, "least_direct_gap_eV": 7.89, "density_g_per_cm3": 3.33, "volume_Å3_per_atom": 7.82, "magnetic_order": "none", "dimensions_of_bonding": 3, "is_polar": false, "nearest_neighbours_Å": {"B–O": 1.44, "Mg–O": 2.04}, "neighbours": {"Mg": "6 O (2 at 2.04, 2 at 2.06 and 2 at 2.27 Å) [MgO₆ octahedron, uneven bonds, angles 76 to 96°; 2 more O at 2.96 Å]", "B": "4 O (1 at 1.44, 1 at 1.45 and 2 at 1.52 Å)", "O1": "2 B at 1.44 and 1.45 Å (122° apart) and 1 Mg at 2.04 Å", "O2": "2 B at 1.52 Å (85° apart) and 2 Mg at 2.06 and 2.27 Å"}, "shortest_distances_of_other_pairs_Å": {"Mg–Mg": 2.92}, "lowest_mixture_of_other_formulas": [{"formula": "MgB4O7", "space_group": "Pbca", "share_of_atoms": 0.571, "formation_energy_eV_per_atom": -2.694, "structure_is_from": "the Materials Project"}, {"formula": "Mg2B2O5", "space_group": "P2_1/c", "share_of_atoms": 0.429, "formation_energy_eV_per_atom": -2.85, "structure_is_from": "the Materials Project"}], "energy_above_that_mixture_meV_per_atom": 34}, "structure": {"cell": {"a": 9.274, "b": 5.597, "c": 4.439, "beta": 108.08}, "sites": [["Mg", "4e", 0, 0.1691, 0.25], ["B", "8f", 0.188, 0.392, 0.879], ["O", "8f", 0.1394, 0.4131, 0.538], ["O", "8f", 0.143, 0.151, 0.9774]], "relaxed_in": "r²SCAN", "before_relaxation": {"source": "a calculated one from the Open Quantum Materials Database", "space_group": "C2/c", "cell": {"a": 9.269, "b": 5.579, "c": 4.436, "beta": 108.44}, "sites": [["Mg", "4e", 0, 0.1651, 0.25], ["B", "8f", 0.187, 0.3918, 0.8757], ["O", "8f", 0.1384, 0.4114, 0.5335], ["O", "8f", 0.1423, 0.1499, 0.976]]}}, "notes_on_the_results": {"notes": ["Through its 6 O, Mg shares edges with 2 Mg, and corners with 12 B. Through its 4 O, B shares an edge with 1 B, and corners with 6 Mg and 2 B (B–O–B 122°).", "Another structure of this formula, one built by analogy with a form of SrB₂O₄, in space group Pbcn, lies 36 meV per atom above the crystal.", "The relaxed crystal is itself among the listed phases, one from OQMD.", "No moments survive from a start with parallel spins.", "The band gap is indirect, from the zone-boundary point k = (0.5, 0.5, −0.5) to Γ. The least direct gap lies at Γ. Here k is in the reciprocal axes of the conventional cell."]}, "run_times": {"relaxation_and_ground_state": ["The learned potential PET-MAD, first guess at the structure, which DFT may not use (14 atoms): 14 s on 4 vCPUs (Intel Xeon).", "r²SCAN single point, 2 runs (14 atoms): 10 s (80 k-points, spin-polarised) and 19 s (432 k-points) on 4 vCPUs (Intel Xeon Platinum 8488C).", "r²SCAN relaxation (14 atoms, 80 k-points, 8 steps): 7 s on 4 vCPUs (AMD EPYC 9R45).", "r²SCAN single point with band energies, 2 runs (14 atoms, 80 k-points): 8 s (bands at 159 k-points) and 8 s (bands at 30 k-points) on 4 vCPUs.", "Together these used 4.4 vCPU-minutes."]}}